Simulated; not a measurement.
{"formula": "Pd5Bi6", "space_group": "Immm", "property": "Bader charges", "method": {"name": "r²SCAN, with Bader's analysis of the density", "program": "our DFT code", "known_error": "In our tests on over 100 crystals, our DFT code's and VASP's mean charges of an element differed by 0.01 e in the median, and by about 0.3 e at most, in perchlorates, where our DFT code's match a calculation with all the electrons."}, "notes": ["Sites are numbered by element in the order of the structure's list, and are given only where an element's atoms differ by 0.05 e or more.", "A Bader charge is not an oxidation state: in a salt it's usually smaller, and in an alloy it also counts how the atoms share the space.", "Our own script averages the atoms' charges, and gives any maximum of the density on a bond between two like atoms of a non-metal or metalloid to those atoms.", "Electrons between the atoms, as in an electride, count as an atom's unless the density has a maximum there.", "The values leave out spin–orbit coupling."], "values": {"mean_charges_e": {"Pd": -0.4, "Bi": 0.33}, "charges_of_unlike_sites_e": {"Pd1": -0.44, "Pd2": -0.41, "Pd3": -0.37, "Bi1": 0.25, "Bi2": 0.37}, "mean_basin_volumes_Å3": {"Pd": 19.6, "Bi": 25.6}}, "structure": {"cell": {"a": 4.829, "b": 6.934, "c": 15.026}, "sites": [["Pd", "2a", 0, 0, 0], ["Pd", "4i", 0, 0, 0.3155], ["Pd", "4j", 0.5, 0, 0.1704], ["Bi", "4h", 0, 0.2561, 0.5], ["Bi", "8l", 0, 0.2518, 0.1637]], "relaxed_in": "r²SCAN", "starting_structure": "a calculated one from the Alexandria database"}, "ground_state": {"method": "r²SCAN", "program": "our DFT code", "energy_above_hull_meV_per_atom": 114, "magnetic_order": "none"}, "run_times": {"this_property": ["Our DFT code, r²SCAN single point with Bader charges (11 atoms, 360 k-points): 23 s on 4 vCPUs (AMD EPYC)."]}}